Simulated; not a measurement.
{"formula": "NiWO4", "space_group": "P2/c", "property": "the optical frequencies, with the atoms that move in each", "method": {"name": "lattice dynamics at Γ, starting from the crystal as relaxed in rev-vdW-DF2", "program": "VASP 6.6.1", "run_in": "rev-vdW-DF2", "as_run": ["VASP calculated the vibrations at Γ from displacements in rev-vdW-DF2, for the relaxed crystal, in its magnetic order."], "in_general": "The harmonic frequencies at the zone centre of the primitive cell are calculated in the ground state's own method and magnetic order, for a metal or an insulator. They leave out the longitudinal shift, anharmonicity and the rest of the zone, so they can't show that a crystal is stable. Against 15 or more crystals' measurements, r²SCAN's and HSE06's highest frequency was typically 2 or 3% off, more if soft. Our DFT code gives the force constants, or VASP the forces on displaced atoms, from which our own scripts take them. The scripts impose the crystal's symmetry and the acoustic sum rule, and find the modes."}, "notes": ["VASP calculated the vibrations at Γ from displacements in rev-vdW-DF2, for the relaxed crystal, in its magnetic order."], "structure": {"cell": {"a": 4.558, "b": 5.667, "c": 4.926, "beta": 89.89}, "sites": [["Ni", "2e", 0, 0.1546, 0.25], ["W", "2f", 0.5, 0.6781, 0.25], ["O", "4g", 0.2391, 0.1204, 0.5933], ["O", "4g", 0.2762, 0.3912, 0.071]], "relaxed_in": "rev-vdW-DF2", "starting_structure": "a measured one from the Crystallography Open Database"}, "values": {"lowest_optical_vibration_at_Γ_in_cm⁻¹": 100, "highest_vibration_at_Γ_without_the_longitudinal_shift_in_cm⁻¹": 822}, "notes_on_the_results": {"notes": ["Optical vibrations at Γ in cm⁻¹, each with the element that has the largest share of its kinetic energy: 100 (89% W), 143 (72% W), 171 (52% W), 180 (49% Ni), 198 (72% Ni), 215 (47% Ni), 221 (73% O), 226 (75% Ni), 233 (75% Ni), 256 (64% O), 271 (82% O), 291 (49% Ni), 310 (98% O), 315 (68% O), 320 (86% O), 326 (91% O), 336 (98% O), 362 (97% O), 378 (91% O), 407 (98% O), 435 (99% O), 446 (97% O), 478 (97% O), 488 (99% O), 531 (99% O), 531 (88% O), 639 (97% O), 648 (97% O), 668 (97% O), 698 (92% O), 735 (93% O), 806 (99% O), 822 (97% O). In a polar crystal these are the transverse frequencies.", "Each element's frequency in cm⁻¹, if one of its atoms moved in every primitive cell, all in step, with the other atoms held, as a root mean square over sites and directions: Ni 225, W 232 and O 497. The root mean square of all the frequencies at Γ, with the three acoustic ones as zero, is 427 cm⁻¹."]}, "run_times": {"this_calculation": ["VASP, rev-vdW-DF2 forces in one displaced cell for Γ phonons, 20 runs (24 atoms, 96 k-points, spin-polarised): 14 to 39 min each on 16 vCPUs, summing to 8.0 h."]}}